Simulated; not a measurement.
{"formula": "HfTi3Fe4", "space_group": "P4/mmm", "property": "plasma frequency and Fermi velocity", "method": {"name": "r²SCAN", "program": "The DFT code and BoltzTraP2 26.3.1", "known_error": "In our tests on 28 metals, its plasma frequencies missed the measured ones by 13% in the median and were mostly too high, most of all in the magnets Fe and FeSn, at 1.7 and 2.6 times the measured."}, "notes": ["BoltzTraP2 interpolated the bands from 16820 irreducible k-points. The sums over the Fermi surface are at 300 K, without spin–orbit coupling. The plasma frequency is Drude's, unscreened. All electrons are taken to have one mean free path λ, which isn't calculated. Correlations that make electrons heavier are left out.", "The remaining notes are on the crystal's structure and ground state.", "r²SCAN puts the magnetic metals Cr, Fe and Co too low in energy beside many of their compounds, so one that has been made can seem unstable, most of all where that element is among its competing phases."], "structure": {"cell": {"a": 4.225, "c": 5.978}, "sites": [["Hf", "1a", 0, 0, 0], ["Ti", "1b", 0, 0, 0.5], ["Ti", "1c", 0.5, 0.5, 0], ["Ti", "1d", 0.5, 0.5, 0.5], ["Fe", "4i", 0, 0.5, 0.2576]], "relaxed_in": "r²SCAN", "starting_structure": "a calculated one from the Alexandria database"}, "values": {"plasma_frequency_eV": 2.98, "rms_fermi_velocity_1e5_m_per_s": 5.02, "resistivity_times_mean_free_path_1e-16_ohm_m2": 29.5, "lowest_plasma_frequency_eV": 2.93, "highest_plasma_frequency_eV": 3.08, "resistivity_times_mean_free_path_along_best_axis_1e-16_ohm_m2": 27.7, "resistivity_times_mean_free_path_along_worst_axis_1e-16_ohm_m2": 30.4}, "ground_state": {"method": "r²SCAN", "program": "dft", "energy_above_hull_meV_per_atom": 47, "magnetic_order": "none"}, "notes_on_the_results": {"notes": ["The plasma frequency is 2.93 eV in the ab plane and 3.08 along c, with a root mean square of 2.98. On their own k-mesh, these sums have 0.18 states per eV and atom at the Fermi level.", "The resistivity times λ is 30.4 × 10⁻¹⁶ Ω m² in the ab plane and 27.7 along c, with a harmonic mean of 29.5."]}, "run_times": {"this_property": ["r²SCAN single point with band energies, 2 runs (8 atoms, 392 k-points): 16 s (bands at 75 k-points) and 20 s (bands at 189 k-points) on 4 vCPUs (AMD EPYC).", "r²SCAN single point with band energies, 29 runs (8 atoms, 392 k-points): from 10 s (bands at 450 k-points) to 24 s (bands at 1,402 k-points) on 16 vCPUs (AMD EPYC), summing to 8.1 min.", "BoltzTraP2, band interpolation and Boltzmann transport, 5 runs (8 atoms, 8 bands): from 5 s (75 irreducible k-points) to 78 s (2,992 irreducible k-points) on 4 vCPUs (AMD EPYC), summing to 1.9 min.", "BoltzTraP2, band interpolation and Boltzmann transport, 2 runs (8 atoms, 8 bands): 5.7 min (8,192 irreducible k-points) and 30 min (16,820 irreducible k-points) on 32 vCPUs.", "Together these used 21 vCPU-hours."]}}